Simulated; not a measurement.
{"formula": "Rb2KAgO2", "space_group": "Pnnm", "property": "band gap", "method": {"name": "HSE06, without phonons or spin–orbit coupling, but for the values that name the coupling", "program": "dft", "known_error": "In our tests on 80 compounds of Cu or Ag, HSE06 missed the measured gap by 0.35 eV on average, and was usually too narrow."}, "notes": ["Coordinates of k are in the reciprocal axes of the conventional cell."], "structure": {"cell": {"a": 6.015, "b": 11.112, "c": 4.175}, "sites": [["Rb", "4g", 0.3617, 0.2518, 0], ["K", "2a", 0, 0, 0], ["Ag", "2c", 0, 0.5, 0], ["O", "4g", 0.2648, 0.6117, 0]], "relaxed_in": "r²SCAN+rVV10", "starting_structure": "a calculated one, made by putting other elements into a structure from the Materials Project or the Crystallography Open Database and relaxing it with the learned potential PET-OMat"}, "values": {"band_gap_eV": 2.99, "gap_type": "indirect", "valence_top_at": "zone-boundary point k = (0.5, 0.5, 0.5)", "conduction_bottom_at": "Γ", "least_direct_gap_eV": 3.11, "least_direct_gap_at": "Γ", "band_gap_with_spin_orbit_eV": 2.98}, "ground_state": {"method": "r²SCAN+rVV10", "program": "dft", "energy_above_hull_meV_per_atom": 35, "band_gap_eV": 2.0, "magnetic_order": "none"}, "notes_on_the_results": {"notes": ["The gap with spin–orbit coupling is HSE06's, less the 0.01 eV that the coupling takes from the gap in r²SCAN on this structure."]}, "run_times": {"this_property": ["HSE06 single point with band energies (12 atoms, 32 k-points, bands at 6 k-points): 23 s on 16 vCPUs (Intel Xeon).", "r²SCAN single point, 2 runs (12 atoms): 10 s (32 k-points) and 17 s (140 k-points) on 4 vCPUs (Intel Xeon).", "r²SCAN single point with band energies, 2 runs (12 atoms, 32 k-points): 15 s (bands at 15 k-points) and 19 s (bands at 65 k-points) on 4 vCPUs (Intel Xeon).", "r²SCAN+SOC single point with band energies (12 atoms, 32 k-points, with a search for the band edges over many further k-points): 25 s on 16 vCPUs (Intel Xeon).", "Together these used 17 vCPU-minutes.", "Of these, the runs added for a study of the band edges with spin–orbit coupling (methods run: r²SCAN, r²SCAN+SOC) used 11 vCPU-minutes.", "A calculation may also rest on runs that weren't added for it."]}}